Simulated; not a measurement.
{"formula": "Hf2ON2", "space_group": "P1", "property": "elastic stiffness", "method": {"name": "r²SCAN, from the stresses under strains of about 1% with the atoms relaxed, at 0 K", "program": "dft", "known_error": "In our tests of r²SCAN on semiconductors and insulators without moments, the bulk modulus was typically 6% from the measured one (167 crystals), and the shear modulus 4%, mostly too high (57)."}, "notes": ["The constants are the independent ones, in Voigt's notation, with x along a and y in the plane of a and b.", "The first three moduli are a polycrystal's, as Hill's means of Reuss's and Voigt's bounds, and they give the sound speeds and the Debye temperature. The hydrostatic bulk modulus is a single crystal's, in the limit of zero pressure. The minimum conductivity is Cahill's estimate of what vibrations alone would carry in the same solid fully disordered, at high temperature, and isn't the crystal's.", "An elastically stable crystal can still have unstable vibrations.", "The values leave out spin–orbit coupling.", "The remaining notes are on the crystal's structure and ground state.", "The gap in r²SCAN is typically 20 to 30% too narrow, by our tests."], "values": {"bulk_modulus_GPa": 224, "shear_modulus_GPa": 108, "young_modulus_GPa": 280, "poisson_ratio": 0.29, "elastically_stable": true, "elastic_constants_GPa": {"C11": 381, "C12": 148, "C13": 148, "C22": 370, "C23": 152, "C33": 373, "C44": 108, "C55": 105, "C66": 104, "C14": 0.0, "C15": -0.4, "C16": -0.8, "C24": -1.6, "C25": -1.4, "C26": -6.3, "C34": -0.1, "C35": 0.2, "C36": 7.9, "C45": 6.7, "C46": 0.3, "C56": 0.4}, "density_g_per_cm3": 10.5, "hydrostatic_bulk_modulus_GPa": 224, "bulk_modulus_bounds_GPa": [224, 224], "shear_modulus_bounds_GPa": [108, 109], "universal_anisotropy_index": 0.02, "bulk_over_shear_modulus": 2.07, "young_moduli_along_x_y_z_GPa": [298, 284, 287], "linear_compressibilities_along_x_y_z_per_TPa": [1.46, 1.51, 1.49], "longitudinal_sound_speed_km_per_s": 5.93, "transverse_sound_speed_km_per_s": 3.21, "mean_sound_speed_km_per_s": 3.59, "debye_temperature_K": 458, "minimum_lattice_thermal_conductivity_W_per_m_K": 1.3}, "structure": {"cell": {"a": 8.697, "b": 8.702, "c": 8.706, "alpha": 109.49, "beta": 109.45, "gamma": 109.38}, "sites": [["Hf", "1a", 0, 0, 0], ["Hf", "1a", 0.0023, 0.4956, 0.5112], ["Hf", "1a", 0.0322, 0.2481, 0.7207], ["Hf", "1a", 0.2203, 0.46, 0.1815], ["Hf", "1a", 0.243, 0.7064, 0.974], ["Hf", "1a", 0.2642, 0.2224, 0.4714], ["Hf", "1a", 0.2854, 0.9598, 0.7561], ["Hf", "1a", 0.4551, 0.1708, 0.2115], ["Hf", "1a", 0.4977, 0.4266, 0.938], ["Hf", "1a", 0.5023, 0.9247, 0.4422], ["Hf", "1a", 0.5427, 0.7409, 0.7184], ["Hf", "1a", 0.7158, 0.4583, 0.6854], ["Hf", "1a", 0.7402, 0.192, 0.9618], ["Hf", "1a", 0.7535, 0.7219, 0.4807], ["Hf", "1a", 0.7946, 0.9717, 0.2616], ["Hf", "1a", 0.9758, 0.6775, 0.2289], ["O", "1a", 0.0224, 0.9357, 0.2371], ["O", "1a", 0.2387, 0.1627, 0.6969], ["O", "1a", 0.2841, 0.6959, 0.73], ["O", "1a", 0.5255, 0.9452, 0.1945], ["O", "1a", 0.7107, 0.6779, 0.193], ["O", "1a", 0.721, 0.4366, 0.4241], ["O", "1a", 0.7698, 0.4561, 0.9414], ["O", "1a", 0.986, 0.4379, 0.2406], ["N", "1a", 0.0151, 0.2475, 0.4546], ["N", "1a", 0.0264, 0.7547, 0.5018], ["N", "1a", 0.2094, 0.9355, 0.9593], ["N", "1a", 0.2148, 0.7234, 0.2085], ["N", "1a", 0.2606, 0.2531, 0.2426], ["N", "1a", 0.3019, 0.4855, 0.9837], ["N", "1a", 0.4771, 0.4812, 0.7123], ["N", "1a", 0.4802, 0.6604, 0.4343], ["N", "1a", 0.4943, 0.1784, 0.4803], ["N", "1a", 0.5098, 0.9805, 0.6984], ["N", "1a", 0.5283, 0.2309, 0.0206], ["N", "1a", 0.7406, 0.972, 0.0077], ["N", "1a", 0.785, 0.981, 0.5118], ["N", "1a", 0.7986, 0.7427, 0.7401], ["N", "1a", 0.9754, 0.1991, 0.9232], ["N", "1a", 0.9797, 0.4746, 0.7436]], "relaxed_in": "r²SCAN", "starting_structure": "a calculated one from the Materials Project"}, "ground_state": {"method": "r²SCAN", "program": "dft", "energy_above_hull_meV_per_atom": 1, "magnetic_order": "none"}, "run_times": {"this_property": ["r²SCAN relaxation in a fixed cell for the elastic constants, 13 runs (40 atoms, 48 k-points): from 50 s (3 steps) to 4.9 min (5 steps) on 16 vCPUs, summing to 39 min."]}}